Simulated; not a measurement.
{"formula": "CsTlTe2", "space_group": "I4/mcm", "property": "spin–orbit splittings at the band edges", "method": {"name": "r²SCAN with spin–orbit coupling", "program": "dft", "known_error": "In our tests on 11 semiconductors with no atom heavier than tellurium, r²SCAN's split-off energies were typically 5% under the measured ones (in Carrier and Wei, arXiv:cond-mat/0403409), while its gaps are usually too narrow, and its spin splittings have had only one test against measurement (Sakano et al., arXiv:1205.3005)."}, "notes": ["The bands, and so the gap, were made self-consistent with spin–orbit coupling, with no atom moved.", "The crystal has an inversion, which with time reversal keeps every level twofold, so no band's spins are split.", "Coordinates of k are in the reciprocal axes of the conventional cell.", "The remaining notes are on the crystal's structure and ground state.", "Without spin–orbit coupling, a narrow gap in r²SCAN+rVV10 of a compound of Sb, Te, Hg or Tl can be too wide as well as too narrow.", "With spin–orbit coupling a gap in r²SCAN+rVV10 is usually too narrow, so it needn't be nearer the real one than the gap without."], "caution": "Some of these results are doubtful; see the notes after them.", "structure": {"cell": {"a": 9.092, "c": 7.629}, "sites": [["Cs", "4a", 0, 0, 0.25], ["Tl", "4b", 0, 0.5, 0.25], ["Te", "8h", 0.1698, 0.6698, 0]], "relaxed_in": "r²SCAN+rVV10", "starting_structure": "a calculated one from the Open Quantum Materials Database"}, "values": {"r²SCAN_gap_without_the_coupling_eV": 0.52, "r²SCAN_gap_with_the_coupling_eV": 0.28, "valence_top_at": "Γ", "conduction_bottom_at": "zone-boundary point k = (1, 0, 0)", "valence_spin_splitting_meV": 0, "valence_spin_splitting_coefficient_α_eV_Å": 0, "conduction_spin_splitting_meV": 0, "conduction_spin_splitting_coefficient_α_eV_Å": 0}, "ground_state": {"method": "r²SCAN+rVV10", "program": "dft", "energy_above_hull_meV_per_atom": 11, "magnetic_order": "none"}, "notes_on_the_results": {"notes": ["In so narrow a gap the coupling may have inverted the bands, which this calculation doesn't check.", "Without the coupling, the valence edge at Γ has three levels within 402 meV. With it, the second pair of levels there lies 220 meV lower than the first, and the third 879 meV lower. The closest fit to one threefold level has a split-off energy of 681 meV. That doesn't count as a value, since levels so far apart may be unrelated, and fit by chance.", "Without the coupling, the conduction edge isn't a threefold level that lies clear of the other bands, so it gets no split-off energy."]}, "run_times": {"this_property": ["r²SCAN single point, 2 runs (8 atoms): 8 s (5×5×5 k-mesh) and 10 s (3×3×3 k-mesh) on 4 vCPUs (Intel Xeon).", "r²SCAN single point with band energies, 2 runs (8 atoms, 72 k-points): 24 s (bands at 15 k-points) and 31 s (bands at 61 k-points) on 4 vCPUs (Intel Xeon).", "r²SCAN+SOC single point with band energies (8 atoms, 45 k-points, with a search for the band edges over many further k-points): 18 s on 16 vCPUs (Intel Xeon).", "Together these used 9.7 vCPU-minutes."]}}